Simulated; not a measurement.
{"formula": "PbNb3S6", "space_group": "P6_3/mcm", "property": "relaxed structure and formation energy", "method": {"name": "r²SCAN", "program": "dft", "known_error": "On compounds other than oxides and halides in our tests, it missed measured formation enthalpies by 0.06 eV per atom and volumes by 1.6% on average. Its competing phases and elements may have used any of our builds. Put on one zero, their energies agreed within 0.13 meV per atom in nine of ten, but about one magnetic run in fifty ended in another state."}, "notes": ["A learned potential took the relaxation's first steps, and DFT finished it. No distortion of lower symmetry was looked for, except any that an order of spins or orbitals brings, so the crystal may be unstable against one.", "The values with spin–orbit coupling rest on a further run, with no atom moved. All the others leave it out. In our tests on four compounds of Pb, formation energies lay 0.12 eV per atom below measured enthalpies on average without the coupling, and 0.03 below with it.", "The hull is built from a list of measured and predicted phases of these elements, in the same method. Most of those were relaxed by a learned potential and then loosely by DFT, which in a few left the potential's cell as it was.", "In our tests the cohesive energies of 22 transition metals missed by 0.4 eV per atom on average, and a compound carries its elements' errors in proportion.", "Without spin–orbit coupling, which lowers free atoms of Tl, Pb, Bi and Po, the cohesive energy is too high.", "The states at the Fermi level are averaged over about 0.1 eV.", "A label such as Nb1 counts that element's sites, in the structure's order.", "The formation energy is relative to fcc Pb, bcc Nb and orthorhombic S₈."], "caution": "Some of these results are doubtful; see the notes after them.", "values": {"formation_energy_eV_per_atom": -1.233, "energy_above_hull_meV_per_atom": 0, "cohesive_energy_eV_per_atom": 5.22, "band_gap_eV": 0.0, "states_at_fermi_level_per_eV_per_atom": 0.3, "unenhanced_sommerfeld_coefficient_mJ_per_K2_per_mol_of_atoms": 0.7, "density_g_per_cm3": 5.12, "volume_Å3_per_atom": 21.99, "magnetic_order": "none", "formation_energy_with_spin_orbit_eV_per_atom": -1.208, "band_gap_with_spin_orbit_eV": 0.0, "states_at_fermi_level_with_spin_orbit_per_eV_per_atom": 0.3, "dimensions_of_bonding": 3, "is_polar": false, "nearest_neighbours_Å": {"Nb–S": 2.48, "Pb–S": 2.93}, "neighbours": {"Pb": "6 S at 2.93 Å", "Nb1": "6 S at 2.50 Å and 6 Nb at 3.37 Å [NbS₆ trigonal prism]", "Nb2": "6 S at 2.48 Å and 6 Nb at 3.37 Å [NbS₆ trigonal prism]", "S": "3 Nb (2 at 2.48 and 1 at 2.50 Å) and 1 Pb at 2.93 Å"}, "shortest_distances_of_other_pairs_Å": {"Pb–Nb": 3.72}, "lowest_mixture_of_other_formulas": [{"formula": "Nb3S5", "space_group": "P1", "share_of_atoms": 0.8, "formation_energy_eV_per_atom": -1.31, "structure_is_from": "the Materials Project"}, {"formula": "PbS", "space_group": "Fm-3m", "share_of_atoms": 0.2, "formation_energy_eV_per_atom": -0.666, "structure_is_from": "the Materials Project"}], "energy_above_that_mixture_meV_per_atom": -52}, "structure": {"cell": {"a": 5.842, "c": 14.881}, "sites": [["Pb", "2b", 0, 0, 0], ["Nb", "2a", 0, 0, 0.25], ["Nb", "4c", "1/3", "2/3", 0.25], ["S", "12k", 0.3359, 0, 0.1462]], "relaxed_in": "r²SCAN", "before_relaxation": {"source": "a calculated one from the Materials Project", "space_group": "P6_3/mcm", "cell": {"a": 5.865, "c": 14.876}, "sites": [["Pb", "2b", 0, 0, 0], ["Nb", "2a", 0, 0, 0.25], ["Nb", "4c", "1/3", "2/3", 0.25], ["S", "12k", 0.336, 0, 0.1457]]}}, "notes_on_the_results": {"notes": ["Through its 6 S, Pb shares faces with 2 Nb, and corners with 12 Nb. Through its 6 S, Nb1 shares faces with 2 Pb, and edges with 6 Nb. Through its 6 S, Nb2 shares edges with 6 Nb, and corners with 6 Pb.", "Another structure of this formula, one built by analogy with a form of SnNb₃S₆, in space group P6_322, is level with the crystal, and has nearly the same volume.", "The relaxed crystal is itself among the listed phases, one from the Materials Project, and the Materials Project or the COD lists a sample in its space group.", "No lower state came from starting with parallel or opposed spins.", "Its electrons could fill whole bands, but these overlap the next by at least 1.35 eV."]}, "run_times": {"relaxation_and_ground_state": ["r²SCAN single point, 10 runs (20 atoms): from 7 s (108 k-points, light settings) to 48 s (108 k-points, spin-polarised, light settings) on 4 vCPUs, summing to 5.2 min.", "r²SCAN single point, 2 runs (spin-polarised, light settings): 10 s (20 atoms, 108 k-points) and 18 s (40 atoms, 54 k-points) on 16 vCPUs (AMD EPYC).", "r²SCAN relaxation (20 atoms, 147 k-points, 4 steps): 16 s on 4 vCPUs (Intel Xeon 6975P-C).", "r²SCAN single point with band energies (20 atoms, 147 k-points, bands at 72 k-points): 36 s on 4 vCPUs (Intel Xeon Platinum 8488C).", "r²SCAN single point with density of states (20 atoms, 50 k-points, 400-point k-mesh for the density of states): 28 s on 4 vCPUs (Intel Xeon).", "r²SCAN+SOC single point with density of states (20 atoms, 50 k-points, 400-point k-mesh for the density of states): 21 s on 16 vCPUs (AMD EPYC).", "Together these used 39 vCPU-minutes."]}}